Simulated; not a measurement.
{"material": "amorphous SrO on GaN", "family": "amorphous insulators on GaN and silicon carbide", "design": {"channel": "GaN", "host": "Sr", "guest": null, "share": 0.2, "nitrogen": 0}, "what": "one cell of amorphous SrO", "formula": "Sr50O50", "method": "Quenched from the melt with the learned potential PET-MAD, which also gave the vibrations, and relaxed with its cell in r²SCAN (our DFT code). The gap with vibrations is from one snapshot, so its difference from the gap at rest is noisy. A gap is at Γ. It passes over one filled level for every 20 anions, and up to as many empty ones that are spread over fewer than ten atoms. Our DFT code is version 0.2.0, and VASP is version 6.6.1, in our patched build r10. PET-MAD gives forces in two ways, as the gradient of its energy and by a quicker direct prediction, which needn't agree with it. This cell was quenched with the gradient, and the glasses in the method's own check against measurements with the direct forces. The optical permittivity is from r²SCAN in VASP.", "check_against_measurements": {"summary": "Barriers for holes were compared with 18 photoemission values from three groups, mostly of simple oxides on GaN. A change of insulator within one group's values was 0.63 eV off, against 1.03 eV for predicting no change, but among the metal oxides alone it was hardly better than predicting no change. Barriers for electrons failed the same check (1.6 eV off, no better than no change), and oxynitrides, the interface's own dipole and the other properties are unchecked.", "properties": {"barrier for holes": {"bar": "missed, with an error in a change of 0.63 eV, where 0.5 was allowed and predicting no change gives 1.03", "least_change_taken_as_resolved": "0.65 eV"}}, "failed": {"barrier for electrons": "an error in a change of 1.63 eV, against a bar of 0.50 and 1.60 for predicting no change"}}, "known_limit": "Against 12 measured cases on GaN and SiC, ten of this method's conduction edges were within about 0.8 eV, as often high as low. MgO's was about 3 eV too low, and that of an oxide of Al and Ti 1.5 eV too high. So a change in the barrier for electrons between insulators was no better than predicting none.", "caveats": ["By our own rule, a cell is partly crystallised if its cations' strongest Bragg peak is over half a perfect crystal's. Glassy ones have 0.15 to 0.4 of it, and some lie between.", "The hybrid's gaps of these glasses can miss those of real films by about 2 eV either way. Silica's is 9.9 eV against a measured 8.9 (Afanas'ev and Stesmans, 2000), and MgO's barriers on GaN are 2.3 eV for holes and 0.1 for electrons, against a measured 1.2 and 2.8 (Supardan and colleagues, 2019)."], "quench_ps": 13.8, "partly_crystallised": false, "density_g_cm3": 4.36, "optical_permittivity_zz": 3.399, "gap_ev": {"r2scan": 2.601, "hse06": 3.515, "dielectric_dependent_pbe0": 4.605, "dielectric_dependent_pbe0_with_vibrations": 4.618}, "cations": {"Sr": {"anions_around": 4.92, "median_bond_angstrom": 2.483}}, "largest_force_left_ev_angstrom": 0.049, "structure_from_learned_potential": {"lattice_angstrom": [[12.647, 0.0, 0.0], [0.0, 12.647, 0.0], [0.0, 0.0, 12.647]], "sites_fractional": [["Sr", 0.3624, 0.0479, 0.517], ["Sr", 0.9593, 0.5539, 0.9581], ["O", 0.65, 0.2903, 0.1582], ["O", 0.4534, 0.8785, 0.5763], ["Sr", 0.7423, 0.3974, 0.2783], ["Sr", 0.6289, 0.2496, 0.6709], ["O", 0.3207, 0.4524, 0.7949], ["Sr", 0.469, 0.3723, 0.8671], ["O", 0.8375, 0.4779, 0.8242], ["O", 0.5539, 0.4255, 0.6838], ["Sr", 0.9192, 0.9619, 0.6692], ["O", 0.6051, 0.9916, 0.0605], ["Sr", 0.1502, 0.3819, 0.7757], ["O", 0.0974, 0.7088, 0.9848], ["O", 0.2126, 0.7048, 0.541], ["Sr", 0.4803, 0.1046, 0.9581], ["Sr", 0.714, 0.107, 0.1665], ["Sr", 0.157, 0.2656, 0.3187], ["O", 0.364, 0.9809, 0.8661], ["Sr", 0.9496, 0.9946, 0.3359], ["O", 0.8743, 0.2127, 0.9699], ["O", 0.951, 0.1416, 0.4617], ["Sr", 0.679, 0.8405, 0.9632], ["Sr", 0.7312, 0.7988, 0.6915], ["O", 0.5952, 0.4928, 0.9659], ["O", 0.5009, 0.1758, 0.5482], ["Sr", 0.4756, 0.388, 0.1386], ["O", 0.8429, 0.74, 0.0389], ["O", 0.1109, 0.9757, 0.6625], ["Sr", 0.6299, 0.4799, 0.5175], ["Sr", 0.7672, 0.8342, 0.2017], ["O", 0.7521, 0.5881, 0.2841], ["Sr", 0.2166, 0.5762, 0.9087], ["O", 0.0874, 0.4121, 0.9626], ["O", 0.3015, 0.4578, 0.5377], ["O", 0.387, 0.659, 0.3208], ["Sr", 0.2415, 0.3292, 0.0639], ["O", 0.6292, 0.8049, 0.3344], ["O", 0.8096, 0.1643, 0.699], ["Sr", 0.3502, 0.7943, 0.4403], ["Sr", 0.7281, 0.5967, 0.0824], ["Sr", 0.2, 0.0555, 0.8117], ["Sr", 0.6646, 0.5512, 0.7826], ["O", 0.7206, 0.3171, 0.474], ["O", 0.1142, 0.9151, 0.2995], ["O", 0.9821, 0.368, 0.301], ["Sr", 0.2454, 0.8498, 0.9586], ["O", 0.1032, 0.6586, 0.2538], ["Sr", 0.7923, 0.7161, 0.4394], ["Sr", 0.7741, 0.1159, 0.5076], ["O", 0.8543, 0.4595, 0.0959], ["O", 0.8741, 0.9947, 0.1611], ["Sr", 0.9986, 0.078, 0.0484], ["Sr", 0.5666, 0.64, 0.2774], ["O", 0.7292, 0.6211, 0.6084], ["O", 0.3054, 0.3536, 0.2401], ["Sr", 0.9802, 0.3231, 0.1045], ["Sr", 0.5571, 0.235, 0.3766], ["Sr", 0.4754, 0.6464, 0.9655], ["O", 0.1137, 0.5746, 0.7286], ["O", 0.9387, 0.7709, 0.7114], ["Sr", 0.0999, 0.1578, 0.5825], ["Sr", 0.9541, 0.8224, 0.8995], ["O", 0.5947, 0.7368, 0.8252], ["O", 0.2191, 0.2158, 0.7231], ["Sr", 0.1402, 0.7692, 0.6995], ["O", 0.1256, 0.1829, 0.147], ["Sr", 0.36, 0.4784, 0.3655], ["Sr", 0.4462, 0.8493, 0.7585], ["O", 0.9592, 0.5961, 0.472], ["Sr", 0.2529, 0.0044, 0.23], ["O", 0.2441, 0.1883, 0.4694], ["O", 0.5852, 0.7287, 0.1016], ["Sr", 0.5932, 0.9405, 0.4506], ["Sr", 0.7219, 0.3437, 0.9879], ["O", 0.9075, 0.8022, 0.3168], ["O", 0.0863, 0.9572, 0.9412], ["Sr", 0.0738, 0.7575, 0.4101], ["O", 0.5472, 0.441, 0.3393], ["Sr", 0.1256, 0.5227, 0.5427], ["O", 0.3185, 0.7215, 0.8213], ["O", 0.7709, 0.9195, 0.5456], ["O", 0.3153, 0.8522, 0.1289], ["O", 0.3483, 0.5349, 0.0525], ["O", 0.401, 0.9677, 0.3488], ["Sr", 0.9155, 0.3318, 0.4747], ["Sr", 0.3485, 0.5828, 0.6711], ["Sr", 0.7562, 0.0974, 0.8686], ["Sr", 0.9071, 0.306, 0.7827], ["O", 0.405, 0.2654, 0.0107], ["Sr", 0.4939, 0.8832, 0.1903], ["Sr", 0.2707, 0.6653, 0.1747], ["O", 0.7969, 0.9199, 0.8319], ["O", 0.0159, 0.3601, 0.6316], ["Sr", 0.3491, 0.2946, 0.608], ["Sr", 0.0299, 0.8005, 0.1533], ["Sr", 0.9509, 0.5553, 0.2802], ["O", 0.6073, 0.2181, 0.8596], ["Sr", 0.9184, 0.5829, 0.6668], ["O", 0.6711, 0.0874, 0.3462]]}, "structure_after_r2scan": {"lattice_angstrom": [[12.517, -0.307, -0.273], [-0.307, 12.581, 0.052], [-0.273, 0.052, 12.543]], "sites_fractional": [["Sr", 0.358, 0.0401, 0.5308], ["Sr", 0.9537, 0.5534, 0.9615], ["O", 0.6334, 0.2734, 0.1507], ["O", 0.4467, 0.8696, 0.5735], ["Sr", 0.7156, 0.3849, 0.2876], ["Sr", 0.6389, 0.2406, 0.6656], ["O", 0.3475, 0.4994, 0.8129], ["Sr", 0.4484, 0.3455, 0.8414], ["O", 0.8301, 0.4747, 0.8233], ["O", 0.5496, 0.4038, 0.6707], ["Sr", 0.9216, 0.9751, 0.68], ["O", 0.6188, 0.984, 0.062], ["Sr", 0.1777, 0.394, 0.7691], ["O", 0.0994, 0.7134, 0.9969], ["O", 0.2135, 0.7118, 0.5453], ["Sr", 0.4885, 0.108, 0.9742], ["Sr", 0.731, 0.1078, 0.1661], ["Sr", 0.1509, 0.2554, 0.3222], ["O", 0.3729, 0.9891, 0.8703], ["Sr", 0.9646, 0.9922, 0.3472], ["O", 0.8626, 0.2079, 0.9854], ["O", 0.964, 0.1521, 0.4572], ["Sr", 0.6741, 0.8292, 0.9604], ["Sr", 0.7304, 0.7961, 0.6888], ["O", 0.5856, 0.4789, 0.9662], ["O", 0.511, 0.1604, 0.5394], ["Sr", 0.4712, 0.3799, 0.1309], ["O", 0.8414, 0.7369, 0.0419], ["O", 0.1231, 0.9934, 0.6686], ["Sr", 0.628, 0.4705, 0.5113], ["Sr", 0.7655, 0.8367, 0.2007], ["O", 0.7422, 0.5795, 0.2852], ["Sr", 0.2072, 0.5898, 0.9048], ["O", 0.0753, 0.4014, 0.9444], ["O", 0.3051, 0.4704, 0.5355], ["O", 0.3801, 0.6643, 0.319], ["Sr", 0.2332, 0.3314, 0.066], ["O", 0.6303, 0.8029, 0.3339], ["O", 0.8226, 0.1597, 0.7067], ["Sr", 0.3334, 0.8037, 0.4233], ["Sr", 0.7201, 0.5904, 0.0856], ["Sr", 0.2192, 0.0796, 0.8202], ["Sr", 0.6517, 0.54, 0.7786], ["O", 0.7365, 0.3233, 0.4789], ["O", 0.1323, 0.9128, 0.322], ["O", 0.9977, 0.3721, 0.3014], ["Sr", 0.2462, 0.8623, 0.9609], ["O", 0.0979, 0.6599, 0.261], ["Sr", 0.786, 0.7078, 0.4362], ["Sr", 0.7811, 0.1252, 0.4997], ["O", 0.8538, 0.461, 0.0966], ["O", 0.8884, 0.9894, 0.1685], ["Sr", 0.9955, 0.076, 0.0418], ["Sr", 0.5563, 0.6377, 0.2726], ["O", 0.7226, 0.6189, 0.6077], ["O", 0.3134, 0.3254, 0.2427], ["Sr", 0.9752, 0.323, 0.1096], ["Sr", 0.5148, 0.182, 0.3492], ["Sr", 0.4609, 0.6195, 0.9524], ["O", 0.1115, 0.5802, 0.7288], ["O", 0.9381, 0.7742, 0.7135], ["Sr", 0.1123, 0.1705, 0.5871], ["Sr", 0.9539, 0.8221, 0.9018], ["O", 0.5847, 0.7261, 0.8163], ["O", 0.2721, 0.2405, 0.7267], ["Sr", 0.1423, 0.784, 0.6997], ["O", 0.1168, 0.1813, 0.1479], ["Sr", 0.3494, 0.4772, 0.3522], ["Sr", 0.4479, 0.858, 0.7628], ["O", 0.9523, 0.5808, 0.476], ["Sr", 0.2557, 0.0197, 0.2328], ["O", 0.2536, 0.1839, 0.4689], ["O", 0.578, 0.7222, 0.0965], ["Sr", 0.5954, 0.9362, 0.455], ["Sr", 0.7132, 0.3387, 0.9838], ["O", 0.9068, 0.8008, 0.3223], ["O", 0.0897, 0.9666, 0.9313], ["Sr", 0.067, 0.752, 0.418], ["O", 0.5365, 0.4385, 0.3315], ["Sr", 0.1283, 0.5284, 0.5445], ["O", 0.3061, 0.7411, 0.8207], ["O", 0.774, 0.9278, 0.5507], ["O", 0.3115, 0.8676, 0.1384], ["O", 0.3302, 0.5305, 0.0694], ["O", 0.4172, 0.9974, 0.3458], ["Sr", 0.9278, 0.3467, 0.4769], ["Sr", 0.3562, 0.6128, 0.6629], ["Sr", 0.7515, 0.0915, 0.8693], ["Sr", 0.9216, 0.3117, 0.7973], ["O", 0.3838, 0.2577, 0.999], ["Sr", 0.4987, 0.8831, 0.1884], ["Sr", 0.2582, 0.6736, 0.169], ["O", 0.797, 0.9157, 0.8356], ["O", 0.0348, 0.3499, 0.6405], ["Sr", 0.374, 0.303, 0.5791], ["Sr", 0.0274, 0.8043, 0.1619], ["Sr", 0.9409, 0.5504, 0.2771], ["O", 0.6062, 0.2128, 0.8579], ["Sr", 0.914, 0.5854, 0.67], ["O", 0.6722, 0.0828, 0.3406]]}, "run_times": ["r²SCAN and HSE06 on the channel's crystal in our DFT code (4 atoms): 11 s on 16 vCPUs (Intel Xeon).", "melt and quench of the insulator on the channel with PET-MAD, 10 runs (283 atoms): 1,301 to 3,777 s each on 16 vCPUs (AMD EPYC).", "r²SCAN relaxation of the stack in our DFT code, 10 runs (373 atoms): 446 to 1,446 s each on 16 vCPUs (AMD EPYC, Intel Xeon).", "melt, quench and vibrations of the glass with PET-MAD, on its energy's gradient, 6 runs (100 atoms): 2,763 to 3,463 s each on 4 vCPUs (AMD EPYC).", "r²SCAN relaxation of the glass in our DFT code, 6 runs (100 atoms): 162 to 831 s each on 16 vCPUs (AMD EPYC, Intel Xeon).", "levels of the glass in our DFT code, once with HSE06 and twice with dielectric-dependent PBE0, 6 runs (100 atoms): 266 to 469 s each on 16 vCPUs (AMD EPYC, Intel Xeon)."]}